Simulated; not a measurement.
{"formula": "Ba3Pt3Zn8", "space_group": "Immm", "property": "Bader charges", "method": {"name": "r²SCAN, with Bader's analysis of the density", "program": "our DFT code", "known_error": "In our tests on over 100 crystals, our DFT code's and VASP's mean charges of an element differed by 0.01 e in the median, and by about 0.3 e at most, in perchlorates, where our DFT code's match a calculation with all the electrons."}, "notes": ["Sites are numbered by element in the order of the structure's list, and are given only where an element's atoms differ by 0.05 e or more.", "A Bader charge is not an oxidation state: in a salt it's usually smaller, and in an alloy it also counts how the atoms share the space.", "Our own script averages the atoms' charges, and gives any maximum of the density on a bond between two like atoms of a non-metal or metalloid to those atoms.", "Electrons between the atoms, as in an electride, count as an atom's unless the density has a maximum there.", "The values leave out spin–orbit coupling."], "values": {"mean_charges_e": {"Ba": 1.26, "Pt": -1.22, "Zn": -0.02}, "charges_of_unlike_sites_e": {"Ba1": 1.33, "Ba2": 1.22, "Pt1": -1.18, "Pt2": -1.23, "Zn1": 0.13, "Zn2": -0.16}, "mean_basin_volumes_Å3": {"Ba": 28.2, "Pt": 27.5, "Zn": 18.8}}, "structure": {"cell": {"a": 4.377, "b": 11.485, "c": 12.619}, "sites": [["Ba", "2a", 0, 0, 0], ["Ba", "4i", 0, 0, 0.331], ["Pt", "2d", 0.5, 0, 0.5], ["Pt", "4h", 0, 0.2773, 0.5], ["Zn", "8l", 0, 0.2879, 0.0999], ["Zn", "8l", 0, 0.2967, 0.3018]], "relaxed_in": "r²SCAN", "starting_structure": "a calculated one from the Alexandria database"}, "ground_state": {"method": "r²SCAN", "program": "our DFT code", "energy_above_hull_meV_per_atom": 67, "magnetic_order": "none"}, "run_times": {"this_property": ["Our DFT code, r²SCAN single point with Bader charges (14 atoms, 288 k-points): 35 s on 16 vCPUs (Intel Xeon)."]}}